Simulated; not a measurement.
{"formula": "Cd2SnGeP4", "space_group": "I-4", "property": "point defect", "of": {"defect": "Cd vacancy", "site": ["Cd", "2c", 0, 0.5, 0.25]}, "method": {"name": "HSE06 supercell at one k-point, with the atoms held where r²SCAN left them after a search in PBEsol, and corrected for its size", "program": "VASP 6.6.1, with our DFT code for the band gap and the permittivities, and pydefect 0.10.1 for the correction", "known_error": "This sort of defect wasn't checked systematically, but donors' levels deeper than 0.1 eV were 0.3 eV from measured ones on average, and anion vacancies' 0.5 eV."}, "notes": ["At a charge of 0 or above, the vacancy's holes can bond the anions around it in many ways. So further starting structures brought those anions together, or moved one towards the empty site. The most promising new structures, if any, were also relaxed in r²SCAN, and count where it finds them clearly lower. A still lower one isn't ruled out."], "caution": "Some of these results are doubtful; see the notes after them.", "values": {"host_band_gap_eV": 1.4, "stable_charges": [2, 1, -2], "further_charges_may_be_stable": true, "transition_levels": [{"charges": "+2/+1", "above_valence_band_eV": null, "below_conduction_band_eV": null}, {"charges": "+1/-2", "above_valence_band_eV": null, "below_conduction_band_eV": null}]}, "structure": {"cell": {"a": 5.845, "c": 11.227}, "sites": [["Cd", "2a", 0, 0, 0], ["Cd", "2c", 0, 0.5, 0.25], ["Sn", "2b", 0, 0, 0.5], ["Ge", "2d", 0, 0.5, 0.75], ["P", "8g", 0.2293, 0.2649, 0.6309]], "relaxed_in": "r²SCAN", "starting_structure": "a calculated one from the Open Quantum Materials Database"}, "ground_state": {"method": "r²SCAN", "program": "our DFT code", "energy_above_hull_meV_per_atom": 4, "magnetic_order": "none"}, "notes_on_the_results": {"notes": ["Charges from +2 to −2 were calculated, in a supercell of 48 atoms whose images lie 10.8 Å apart. There, at one mean-value k-point, away from Γ, VASP relaxed 30 defect structures with PBEsol, and then, with r²SCAN, the best at each charge that the defect held. A relaxation stops, often at its first step in the second functional, once it is predicted to gain under 4 meV more in the first or 8 meV in the second, and that gain is counted. One that runs out of steps may have up to 50 meV left. The size correction (after Kumagai and Oba) uses a static permittivity of 13.4. Of two sites it is on the one that is lowest at a charge of −2, by 0.00 eV in PBEsol. Its other charges were started only there, and on another site its levels may differ.", "VASP then ran HSE06 on five of the defect's structures and on the perfect cell, with the atoms held. Those are the states that were stable in r²SCAN or might become so, and the hybrid hasn't tested any other charge. The valence-band top is the perfect cell's highest level, moved by r²SCAN's step from its k-point to the true top, and the gap of 1.4 eV is HSE06's by our DFT code. These values leave out spin–orbit coupling, which hardly changes the ground state's gap.", "A hybrid can put a charge's structures and spins in another order than r²SCAN does, and tends to favour bonds between anions. So any other one that r²SCAN had relaxed was to be repeated too, if by r²SCAN's differences of energy it would come within 0.2 eV of being stable in HSE06, or within 0.8 eV where it has more such bonds than r²SCAN's choice. That added two runs, at a charge of +2 and +1, but none of them changes the stable states.", "As the Fermi level rises through the gap, the defect's charge goes from +2 to +1, then −2.", "At a charge of −2, its 4 nearest P (at first 2.59 Å away) move about 0.2 Å inwards. At a charge of +1, with one unpaired electron and 47% of the atoms' spin on one Ge and one Sn, one P atom nearby moves 2.7 Å, into the empty site, and then has 3 P at 2.25 to 2.35 Å. At a charge of +2, one P atom nearby moves 2.7 Å, into the empty site, and then has 3 P at 2.25 to 2.35 Å.", "At a charge of +1 and +2 it has in effect become P on Cd's site beside a vacancy of P. No barrier to that change was calculated, so a plain vacancy may persist, with other levels. Only the nearest neighbours are listed, so longer bonds may be left out.", "The study in r²SCAN has these doubts, which the hybrid hasn't tested. With the Fermi level at the valence-band top, Sn on Cd's site and a distant vacancy of Sn together cost 1.3 eV less, so there this vacancy may turn into such a pair.", "Separate calculations, on this crystal or similar ones, suggest that, at a charge of +2, the vacancy may have a lower structure than this search found. So the values that this is estimated to change most aren't given, and others may be off by some tenths of an eV. The other values and notes are for the structures that were found, which may persist behind a barrier that wasn't calculated.", "The remaining notes are on the crystal's structure and ground state.", "At its size, the gap in r²SCAN is typically 20 to 40% too narrow, by our tests, and can be under half the real one."]}, "run_times": {"this_property": ["Our DFT code, r²SCAN single point (8 atoms, 4×4×4 k-mesh): 6 s on 4 vCPUs (Intel Xeon 6975P-C).", "Our DFT code, HSE06 single point with band energies (8 atoms, 75 k-points, bands at 3 k-points): 63 s on 16 vCPUs (AMD EPYC).", "Our DFT code, r²SCAN single point with band energies (8 atoms, 5×5×5 k-mesh, bands at 4 k-points): 11 s on 4 vCPUs (AMD EPYC).", "Our DFT code, r²SCAN DFPT Γ-point phonons, permittivity and Born charges with their ground state (8 atoms, 128 k-points, further k-points of its own for the field's response): 97 s on 16 vCPUs (AMD EPYC).", "pydefect, finite-size charge corrections, 35 runs: 2 to 4 s each on 4 vCPUs, summing to 74 s.", "Its runs, timed or not, include those on the perfect crystal, and the semilocal search for the defect's structures."]}}